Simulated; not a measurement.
{"formula": "Mg3Ga2Sn2", "space_group": "C2/m", "property": "Bader charges", "method": {"name": "r²SCAN, with Bader's analysis of the density", "program": "our DFT code", "known_error": "In our tests on over 100 crystals, our DFT code's and VASP's mean charges of an element differed by 0.01 e in the median, and by about 0.3 e at most, in perchlorates, where our DFT code's match a calculation with all the electrons."}, "notes": ["A Bader charge is not an oxidation state: in a salt it's usually smaller, and in an alloy it also counts how the atoms share the space.", "Our own script averages the atoms' charges, and gives any maximum of the density on a bond between two like atoms of a non-metal or metalloid to those atoms.", "Electrons between the atoms, as in an electride, count as an atom's unless the density has a maximum there.", "The values leave out spin–orbit coupling.", "The remaining notes are on the crystal's structure and ground state.", "r²SCAN puts grey tin, the reference for Sn, about 0.1 eV per atom too far below white tin, the metal (against the real difference in Mehl et al., arXiv:2010.07168). So a metal's formation energy can be about 0.1 eV too high for each Sn atom, as our fit to measured intermetallics also finds, with a wide scatter. That changes its energy above the hull only where elemental Sn is a competing phase."], "structure": {"cell": {"a": 14.397, "b": 4.293, "c": 5.261, "beta": 92.54}, "sites": [["Mg", "2a", 0, 0, 0], ["Mg", "4i", 0.2804, 0, 0.2686], ["Ga", "4i", 0.0911, 0, 0.5156], ["Sn", "4i", 0.3696, 0, 0.7922]], "relaxed_in": "r²SCAN", "starting_structure": "a calculated one from the Alexandria database"}, "values": {"mean_charges_e": {"Mg": 1.53, "Ga": -0.69, "Sn": -1.6}, "mean_basin_volumes_Å3": {"Mg": 7.6, "Ga": 27.7, "Sn": 42.1}}, "ground_state": {"method": "r²SCAN", "program": "our DFT code", "energy_above_hull_meV_per_atom": 90, "magnetic_order": "none"}, "run_times": {"this_property": ["Our DFT code, r²SCAN single point with Bader charges (7 atoms, 576 k-points): 7 s on 16 vCPUs (AMD EPYC)."]}}